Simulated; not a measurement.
{"formula": "Rh3B", "space_group": "Cmcm", "property": "magnetic ground state among collinear orders", "method": {"name": "r²SCAN", "program": "dft", "known_error": "On metals with no moment on V to Ni or in an f shell in our tests, it told rightly whether a magnet has a net moment or is an antiferromagnet in 4 of 7, gave moments to 7 of 18 that have no magnetic order, and made weak magnets' moments several times too large. Its competing phases and elements may have used any of our builds. Put on one zero, their energies agreed within 0.13 meV per atom in nine of ten, but about one magnetic run in fifty ended in another state."}, "notes": ["The moments are spins alone, and a site's is that within a sphere whose radius is about 0.4 of its atom's shortest bond.", "A label such as Rh1 counts that element's sites, in the structure's order.", "The polarisation is averaged over about 0.1 eV."], "caution": "Some of these results are doubtful; see the notes after them.", "values": {"magnetic_order": "ferromagnetic", "kind_of_order_is_decided_in_this_method": true, "net_moment_μB_per_formula_unit": 1.24, "magnetisation_T": 0.3, "site_moments_μB": {"Rh1": 0.34, "Rh2": 0.42, "B": -0.03}, "spin_polarisation_at_fermi_level_percent": 4, "list_of_orders": [{"order": "parallel spins", "energy_meV_per_magnetic_atom": 0}, {"order": "no moments", "energy_meV_per_magnetic_atom": 7.4}]}, "structure": {"cell": {"a": 2.787, "b": 8.974, "c": 7.667}, "sites": [["Rh", "4c", 0, 0.0896, 0.25], ["Rh", "8f", 0, 0.3662, 0.072], ["B", "4c", 0, 0.7711, 0.25]], "relaxed_in": "r²SCAN", "starting_structure": "a calculated one, made by putting other elements into a structure from the Materials Project or the Crystallography Open Database and relaxing it with the learned potential PET-OMat"}, "ground_state": {"method": "r²SCAN", "program": "dft", "energy_above_hull_meV_per_atom": 21}, "notes_on_the_results": {"notes": ["By their coarse meshes of k-points, the list's energies can be several meV off.", "DFT often gives a metal weak moments that the real one lacks, so this one's may not be real.", "This is the lowest state found from 13 collinear starts. The list's distances and energies, per Rh, are from rougher runs with fewer k-points, on the structure relaxed from parallel spins. With the two compared states relaxed and with the full k-points, the best other state lies 5.9 meV per Rh higher.", "The ground state leaves out spin–orbit coupling, which is strong on Rh, and can change or remove the moments, and with them the order and any gap."]}}